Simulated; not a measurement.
{"formula": "CaFe2Si4O12", "space_group": "C2", "property": "lattice thermal conductivity", "of": {"temperature_K": 600}, "method": {"name": "the phonons' Boltzmann equation with three-phonon, four-phonon and isotope scattering but none by spins, and wave-like tunnelling between branches, on forces from r²SCAN+U", "program": "The DFT code, phono3py 4.13 and FourPhonon 1.3, with our own scripts for the force constants", "known_error": "In our test of r²SCAN near 300 K on 44 crystals that are bonded in three dimensions, it lay typically 13% above single crystals' measured values and 50% above polycrystals', and one in ten was off by a factor of 2. None of those was a metal or a magnet, or held hydrogen."}, "notes": ["The crystal is taken as perfectly ordered, and any mixing of its elements on one kind of site, as in a solid solution, would usually lower the conductivity, and greatly if their masses differ widely.", "The conductivity is a mean over directions, for the perfect lattice as it is at 0 K, whether or not that survives to this temperature.", "The force constants were fitted to the forces in 70 randomly displaced supercells, with Born charges found by perturbation theory with PBEsol+U, on the crystal as relaxed in that, with a U of 3.5 eV on Fe.", "The forces are those of the antiferromagnetic state that was calculated, at 0 K. Heat that the spins carry is left out, and so is their scattering of phonons. That scattering would lower the lattice's part, above all where the spins are disordered. In our test at 300 K, MnF₂, MnO and MnTe, and NiO and Fe₂O₃ with a U, came out at 0.7 to 1.4 times their measured conductivities, but Cr₂O₃ at 3.4 times.", "The strongest bonds set the cubic forces' share, which says little of a loosely held atom.", "The carriers' medians are weighted by the heat that each mode carries, and that of the free path needn't be the product of the other two. These medians follow whichever modes still carry the heat, so more scattering can raise them.", "Branches are counted from the lowest at each wavevector.", "The phonons' mesh has 350 wavevectors, and a listed mode's share of the heat is that of all its equivalent wavevectors together. The modes nearest Γ also stand for the longer waves that the mesh misses, so their shares, and those of the lowest frequencies, depend on the mesh.", "Tunnelling between branches is in the conductivity, and is left out of the shares of the heat and of the medians.", "An element's sites are numbered in the order in which the structure lists them.", "The heat capacity and the diffusivity too are the vibrations' alone.", "Wavevectors q are in the reciprocal axes of the conventional cell.", "The remaining notes are on the crystal's structure and ground state.", "In our tests on oxides, the gap in r²SCAN with a U missed measured ones by 0.5 eV on average, and was about as often too wide as too narrow.", "r²SCAN+U can choose the wrong magnetic order, or give one to a crystal that really has none."], "values": {"conductivity_W_per_m_K": 3.2, "conductivity_by_axis_W_per_m_K": {"a": 2.8, "b": 2.7, "c": 3.9}, "isotopically_pure_conductivity_W_per_m_K": 3.2, "conductivity_in_100_nm_grains_W_per_m_K": 2.7, "conductivity_by_axis_within_one_100_nm_grain_W_per_m_K": {"a": 2.4, "b": 2.2, "c": 3.5}, "frequency_below_which_heat_is_carried_in_100_nm_grains_cm-1": {"50%": 90, "90%": 405}, "percent_of_heat_by_the_lowest_three_branches_in_100_nm_grains": 65, "lattice_thermal_diffusivity_mm2_per_s": 0.99, "isochoric_heat_capacity_MJ_per_m3_K": 3.18, "heat_carriers": {"median_free_path_nm": 14, "median_speed_km_per_s": 3.8, "median_lifetime_ps": 3.0, "percent_of_heat_capacity_that_carries_half_the_heat": 0.52}, "frequency_below_which_heat_is_carried_cm-1": {"50%": 78, "90%": 317}, "percent_of_heat_by_frequency_cm-1": {"0 to 100": 64, "100 to 200": 19, "200 to 300": 7, "300 to 400": 2, "400 to 500": 2, "500 to 600": 2, "over 600": 5}, "percent_of_heat_by_branch": {"1": 22, "2": 26, "3": 24, "4": 3, "5": 1, "6": 2, "7 to 57": 22}, "modes_that_carry_the_most_heat": [{"branch": 3, "at": "q = (1/5, 0, 0)", "equivalent_wavevectors": 2, "frequency_cm-1": 56, "speed_km_per_s": 7.5, "lifetime_ps": 13, "percent_of_heat": 5.3}, {"branch": 3, "at": "q = (0, 1/5, 0)", "equivalent_wavevectors": 2, "frequency_cm-1": 55, "speed_km_per_s": 7.1, "lifetime_ps": 11, "percent_of_heat": 4.5}, {"branch": 3, "at": "q = (0, 0, 1/7)", "equivalent_wavevectors": 2, "frequency_cm-1": 78, "speed_km_per_s": 7.4, "lifetime_ps": 6.0, "percent_of_heat": 3.2}, {"branch": 1, "at": "q = (0, 0, 1/7)", "equivalent_wavevectors": 2, "frequency_cm-1": 37, "speed_km_per_s": 4.0, "lifetime_ps": 17, "percent_of_heat": 2.6}, {"branch": 1, "at": "q = (1/5, 1/5, 0)", "equivalent_wavevectors": 4, "frequency_cm-1": 42, "speed_km_per_s": 3.7, "lifetime_ps": 13, "percent_of_heat": 2.5}, {"branch": 2, "at": "q = (0, 1/5, 1/7)", "equivalent_wavevectors": 4, "frequency_cm-1": 52, "speed_km_per_s": 4.2, "lifetime_ps": 7.7, "percent_of_heat": 2.1}, {"branch": 3, "at": "q = (1/5, 0, −1/7)", "equivalent_wavevectors": 2, "frequency_cm-1": 69, "speed_km_per_s": 6.3, "lifetime_ps": 5.4, "percent_of_heat": 2.0}, {"branch": 2, "at": "q = (1/5, 1/5, 0)", "equivalent_wavevectors": 4, "frequency_cm-1": 44, "speed_km_per_s": 4.2, "lifetime_ps": 8.2, "percent_of_heat": 2.0}], "heat_capacity_weighted_anharmonic_linewidth_percent_of_frequency": 3.1, "cubic_forces_at_classical_thermal_displacements_percent_of_harmonic": 19, "four_phonon_percent_of_heat_carrying_phonons_scattering": 13, "tunnelling_percent_of_conductivity": 25}, "structure": {"cell": {"a": 9.658, "b": 8.837, "c": 5.289, "beta": 107.18}, "sites": [["Ca", "2a", 0, -0.001, 0], ["Fe", "2a", 0, 0.5827, 0], ["Fe", "2b", 0, 0.7873, 0.5], ["Si", "4c", 0.2086, 0.2862, 0.0128], ["Si", "4c", 0.2093, 0.1079, 0.5212], ["O", "4c", 0.1142, 0.7794, 0.8913], ["O", "4c", 0.1155, 0.6247, 0.3808], ["O", "4c", 0.1357, 0.9442, 0.4399], ["O", "4c", 0.1453, 0.1783, 0.7508], ["O", "4c", 0.149, 0.4541, 0.9584], ["O", "4c", 0.1499, 0.2014, 0.2384]], "relaxed_in": "r²SCAN+U (U = 2.5 eV on Fe)", "starting_structure": "a calculated one from the Materials Project"}, "ground_state": {"method": "r²SCAN+U", "program": "dft", "energy_above_hull_meV_per_atom": 21, "magnetic_order": "antiferromagnetic"}, "notes_on_the_results": {"notes": ["The conductivity would be 12% higher without four-phonon scattering, and unchanged in the relaxation-time approximation.", "Our own correction for the longest sound waves, which phono3py's mesh samples poorly, gives 13% of the conductivity.", "The grains' walls are taken to scatter every phonon. The conductivity in grains includes 0.80 W/(m K) of tunnelling, which was calculated again with the walls' scattering added to the modes' widths. The values by axis within one grain include tunnelling.", "Tunnelling isn't calculated again for the mean values without four-phonon scattering and with one isotope of each element, but is held at 0.79 W/(m K).", "By the fitted force constants, the lowest optical mode at Γ is 111 cm⁻¹, with 64% of its kinetic energy on Ca, 16% on O and 11% on Si; and the lowest mode of the waves that double the cell, at q = (1/2, 1/2, 0), is 79 cm⁻¹, with 30% of its kinetic energy on O, 26% on Ca, 24% on Fe (13% on Fe2 and 11% on Fe1) and 19% on Si (11% on Si1). A mode can be low because its atoms are heavy, so these shares needn't show which atom is held most loosely.", "A separate calculation of its harmonic spectrum, by frozen waves, found no imaginary mode at its own wavevectors."]}, "run_times": {"this_property": ["Drawing of randomly displaced supercells: 6 s on 4 vCPUs (AMD EPYC).", "r²SCAN+U single point, 74 runs (spin-polarised): from 14 s (114 atoms, 2 k-points) to 2.4 min (190 atoms, 2×2×2 k-mesh) on 16 vCPUs (AMD EPYC), summing to 52 min.", "PBEsol+U single point (38 atoms, 24 k-points, spin-polarised): 33 s on 4 vCPUs (AMD EPYC).", "PBEsol+U single point (38 atoms, 90 k-points, spin-polarised): 33 s on 16 vCPUs (AMD EPYC).", "PBEsol+U relaxation (38 atoms, 24 k-points, spin-polarised, 6 steps): 26 s on 16 vCPUs (AMD EPYC).", "PBEsol+U single point with band energies, 3 runs (38 atoms, 90 k-points, spin-polarised): from 39 s (bands at 10 k-points) to 70 s (bands at 67 k-points) on 16 vCPUs (AMD EPYC), summing to 2.5 min.", "PBEsol+U DFPT permittivity and Born charges with their ground state (38 atoms, 45 k-points, further k-points of its own for the field's response, spin-polarised): 87 s on 16 vCPUs (AMD EPYC).", "phono3py and FourPhonon, phonon Boltzmann transport with three-phonon scattering and randomly sampled four-phonon processes, after a fit of force constants to given forces (19 atoms, 350 three-phonon q-points): 12 min on 16 vCPUs (AMD EPYC).", "Together these used 19 vCPU-hours."]}}